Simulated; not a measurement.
{"guest": "Nb", "face": "RuAl(110)", "about": "Nb in place of Ru, from the face inwards. That bears on whether it gathers at the face of a growing film of RuAl, or is buried in it. The face was cut from the crystal with a = 2.99 Å, with Al and Ru outermost. In r²SCAN+rVV10 a thinner clean slab has a lower magnetic state, which isn't used.", "method": "Plane-wave PAW DFT in VASP 6.6.1, with its usual datasets at 450 eV. rev-vdW-DF2 made the structures, from the proposals of the learned potential PET-MAD. RPBE, BEEF-vdW and r²SCAN+rVV10 are single points on those, with all lengths scaled to each one's own lattice. The face is an ideal one, in a small cell with no other defect, and energies are electronic unless they say otherwise. The slab is Al36Ru36, 10.6 Å thick with its lowest 24 atoms held, in a cell of 0.76 nm² by 24.1 Å. Its k-mesh is 3×3 for structures and 4×4 shifted for energies, which are extrapolated from a Gaussian smearing of 0.2 eV, and have a dipole correction. The slab's runs have no spin, and each state was tested for a magnet from one start in rev-vdW-DF2. Against rev-vdW-DF2's, lengths are +1.0% in RPBE, +0.6% in BEEF-vdW, -0.4% in r²SCAN+rVV10. The guest is counted from solid Nb, and the atom that it replaces from solid Ru, which needn't be in equilibrium with this compound.", "search": "One Ru atom was replaced in each of 3 of its planes. At each site, PET-MAD relaxed 32 starts up to 1.5 Å off the site, and DFT the lowest one or two that stayed within 2.4 Å of it and left the other atoms on theirs. Any structure in which whole planes of the film had slid was set aside, even if lower, since these values are for the unfaulted film. The guest may be lower between the atoms, on top of the face, or where a neighbour has filled the site, none of which is sought here, and nor is any barrier.", "known_errors": ["Our check against measurements, mostly quoted ones, had only lone atoms in pure metals, with no halogen and only two on a lattice site. It added the interstitials' zero-point energies. For the deepest H's energy against the enthalpy of solution in the bulk, in 14 cases (H), rev-vdW-DF2 was off by a mean 0.11 eV (24% of their mean size), and by 21% in the changes between them, which met our mark. The first figure is 42% in RPBE, 52% in BEEF-vdW and 23% in r²SCAN+rVV10. For the face's state against the deepest, beside the enthalpy of segregation, in 15 cases (C, S, Si and H), rev-vdW-DF2 was off by a mean 0.29 eV (23% of their mean size), and by 56% in the changes between them, which missed our mark. The first figure is 25% in RPBE, 25% in BEEF-vdW and 30% in r²SCAN+rVV10. Those on a lattice site were off by 0.70 eV (50%) and 0.75 eV (79%), against measurements that we had marked beforehand as weak.", "In random samples, the differences between a case's states and tops moved by a mean 0.01 eV (1% of their mean size) and at most 0.10 eV, in 174 cases, with two more k-points each way in rev-vdW-DF2. Lone atoms' formation energies then moved by a mean 0.01 eV (1% of their mean size) and at most 0.14 eV, in 171 cases. The Bader charges' grid wasn't tested.", "Our DFT code, a second code with its own datasets, differed on the energies between states and tops by a mean 0.02 eV (1% of their mean size) and at most 0.14 eV, in 122 cases, and in r²SCAN+rVV10 by a mean 0.02 eV (1% of their mean size) and at most 0.15 eV, in 122 cases. It didn't repeat the formation energies.", "On lattice sites, a larger slab moved those differences in rev-vdW-DF2 by a mean 0.11 eV (13% of their mean size) and at most 0.53 eV, in 18 cases, and the formation energies by a mean 0.09 eV (5% of their mean size) and at most 0.59 eV, in 20 cases.", "Between the atoms, a larger slab moved those differences in rev-vdW-DF2 by a mean 0.08 eV (4% of their mean size) and at most 0.37 eV, in 9 cases, and the formation energies by a mean 0.05 eV (4% of their mean size) and at most 0.20 eV, in 9 cases.", "With three times the starts, on the same potential, 1 of 119 states and 1 of 15 tops were new or over 0.05 eV lower."], "sites": [{"site_under_the_outermost_atoms_Å": 0.0, "the_guest_lies": "in the site", "formation_energy_eV": {"rev-vdW-DF2": -0.04, "RPBE": 0.02, "BEEF-vdW": 0.14, "r²SCAN+rVV10": -0.06, "range": "0.20 eV, of values near zero", "signs": "differ"}, "energy_over_that_at_4.2_Å_eV": {"rev-vdW-DF2": -0.6, "RPBE": -0.48, "BEEF-vdW": -0.42, "r²SCAN+rVV10": -0.54, "range": "0.18 eV, 35% of their mean size", "signs": "agree"}, "in_rev-vdW-DF2": {"move_off_the_site_Å": 0.16, "height_over_the_clean_face's_outermost_atoms_Å": -0.18, "nearest_neighbours_Å": {"Ru": [2.58, 2.59, 2.87, 2.87], "Al": [2.68, 2.68, 2.76, 2.77, 2.83, 2.83]}, "bader_charge_e": 0.61, "largest_move_of_a_film_atom_Å": 0.28, "it_and_its_neighbours_Å": "Nb 0.00 0.00 -0.18; Ru 1.83 0.64 -1.89; Ru -1.83 -0.64 -1.89; Al -0.56 1.57 -2.28; Al 0.55 -1.58 -2.28; Al 1.52 2.30 0.10; Al -1.51 -2.30 0.10; Al -2.71 0.78 0.11; Al 2.70 -0.79 0.12; Ru -0.98 2.69 -0.01; Ru 0.98 -2.70 -0.01"}}, {"site_under_the_outermost_atoms_Å": 2.1, "the_guest_lies": "in the site", "formation_energy_eV": {"rev-vdW-DF2": -0.45, "RPBE": -0.37, "BEEF-vdW": -0.29, "r²SCAN+rVV10": -0.44, "range": "0.16 eV, 41% of their mean size", "signs": "agree"}, "energy_over_that_at_4.2_Å_eV": {"rev-vdW-DF2": -1.0, "RPBE": -0.87, "BEEF-vdW": -0.85, "r²SCAN+rVV10": -0.93, "range": "0.15 eV, 16% of their mean size", "signs": "agree"}, "in_rev-vdW-DF2": {"move_off_the_site_Å": 0.37, "height_over_the_clean_face's_outermost_atoms_Å": -1.74, "nearest_neighbours_Å": {"Ru": [2.47, 2.47, 2.89, 2.9], "Al": [2.75, 2.75, 2.78, 2.78, 2.8, 2.8, 2.93, 2.93]}, "bader_charge_e": 0.72, "largest_move_of_a_film_atom_Å": 0.5, "it_and_its_neighbours_Å": "Nb 0.00 0.00 -1.74; Ru 1.76 0.62 -0.13; Ru -1.76 -0.61 -0.13; Al -1.54 -2.24 -2.14; Al 1.54 2.24 -2.14; Al 2.64 -0.77 -2.13; Al -2.64 0.77 -2.13; Al 0.58 -1.68 0.42; Al -0.58 1.68 0.42; Ru 0.96 -2.71 -2.06; Ru -0.96 2.71 -2.06; Al 0.51 -1.43 -4.25; Al -0.51 1.43 -4.25"}}, {"site_under_the_outermost_atoms_Å": 4.2, "the_guest_lies": "in the site", "formation_energy_eV": {"rev-vdW-DF2": 0.55, "RPBE": 0.5, "BEEF-vdW": 0.56, "r²SCAN+rVV10": 0.49, "range": "0.07 eV, 13% of their mean size", "signs": "agree"}, "in_rev-vdW-DF2": {"move_off_the_site_Å": 0.18, "height_over_the_clean_face's_outermost_atoms_Å": -4.04, "nearest_neighbours_Å": {"Ru": [2.67, 2.67, 2.86, 2.87, 3.03, 3.03], "Al": [2.73, 2.73, 2.74, 2.74, 2.77, 2.77, 2.83, 2.83]}, "bader_charge_e": 0.62, "largest_move_of_a_film_atom_Å": 0.3, "it_and_its_neighbours_Å": "Nb 0.00 0.00 -4.04; Ru 1.84 0.65 -2.21; Ru -1.84 -0.64 -2.21; Al 0.55 -1.57 -1.88; Al -0.55 1.58 -1.88; Al -1.56 -2.25 -4.22; Al 1.55 2.25 -4.22; Al 2.65 -0.76 -4.22; Al -2.65 0.76 -4.22; Al 0.51 -1.45 -6.41; Al -0.52 1.46 -6.41; Ru 0.96 -2.69 -4.19; Ru -0.96 2.70 -4.19; Ru 1.94 0.69 -6.27; Ru -1.94 -0.68 -6.27"}}], "run_times": ["rev-vdW-DF2 single points on a crystal at several volumes in VASP, 3 runs (1 to 2 atoms): 370 to 382 s each on 16 vCPUs (AMD EPYC).", "RPBE single points on a crystal at several volumes in VASP, 3 runs (1 to 2 atoms): 25 to 45 s each on 16 vCPUs (AMD EPYC, Intel Xeon).", "BEEF-vdW single points on a crystal at several volumes in VASP, 3 runs (1 to 2 atoms): 378 to 384 s each on 16 vCPUs (AMD EPYC).", "r²SCAN+rVV10 single points on a crystal at several volumes in VASP, 3 runs (1 to 2 atoms): 96 to 132 s each on 16 vCPUs (AMD EPYC).", "a search with the learned potential PET-MAD, 4 runs (72 atoms): 50 to 78 s each on 16 vCPUs (AMD EPYC).", "rev-vdW-DF2 relaxation of a slab in VASP, with the learned potential PET-MAD choosing the steps, 5 runs (72 atoms): 670 to 1,584 s each on 16 vCPUs (AMD EPYC, Intel Xeon).", "rev-vdW-DF2 single point on a slab in VASP, with Bader's charges by critic2, 4 runs (72 atoms): 491 to 888 s each on 16 vCPUs (AMD EPYC, Intel Xeon).", "RPBE, BEEF-vdW and r²SCAN+rVV10 single points on a slab in VASP, 4 runs (72 atoms): 2,503 to 3,814 s each on 16 vCPUs (Intel Xeon).", "rev-vdW-DF2 test for spin in VASP, 4 runs (72 atoms): 1,463 to 6,518 s each on 16 vCPUs (AMD EPYC, Intel Xeon)."]}